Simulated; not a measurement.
{"formula": "RbTi2SbO6", "space_group": "C2/c", "property": "Bader charges", "method": {"name": "r²SCAN, with Bader's analysis of the density", "program": "our DFT code", "known_error": "In our tests on over 100 crystals, our DFT code's and VASP's mean charges of an element differed by 0.01 e in the median, and by about 0.3 e at most, in perchlorates, where our DFT code's match a calculation with all the electrons."}, "notes": ["Sites are numbered by element in the order of the structure's list, and are given only where an element's atoms differ by 0.05 e or more.", "A Bader charge is not an oxidation state: in a salt it's usually smaller, and in an alloy it also counts how the atoms share the space.", "Our own script averages the atoms' charges, and gives any maximum of the density on a bond between two like atoms of a non-metal or metalloid to those atoms.", "The values leave out spin–orbit coupling.", "The remaining notes are on the crystal's structure and ground state.", "In a wide-gap oxide of Ti, V, Nb, Ta, Mo or W, the gap in r²SCAN is typically 0 to 15% below the measured edge of absorption, by our tests."], "structure": {"cell": {"a": 11.383, "b": 10.313, "c": 6.174, "beta": 107.46}, "sites": [["Rb", "4e", 0, 0.0974, 0.25], ["Ti", "8f", 0.2402, 0.4021, 0.2182], ["Sb", "4e", 0, 0.6843, 0.25], ["O", "8f", 0.1108, 0.182, 0.6911], ["O", "8f", 0.1142, 0.2989, 0.1037], ["O", "8f", 0.2397, 0.4889, 0.4834]], "relaxed_in": "r²SCAN", "starting_structure": "a calculated one from the Alexandria database"}, "values": {"mean_charges_e": {"Rb": 0.86, "Ti": 2.25, "Sb": 2.0, "O": -1.23}, "charges_of_unlike_sites_e": {"O1": -1.26, "O2": -1.19, "O3": -1.23}, "mean_basin_volumes_Å3": {"Rb": 23.9, "Ti": 8.6, "Sb": 22.6, "O": 18.2}}, "ground_state": {"method": "r²SCAN", "program": "our DFT code", "energy_above_hull_meV_per_atom": 83, "magnetic_order": "none"}, "run_times": {"this_property": ["Our DFT code, r²SCAN single point with Bader charges (20 atoms, 120 k-points): 9 s on 16 vCPUs (AMD EPYC)."]}}